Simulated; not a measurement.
{"subject": "Segregation of Sn in place of Cu to the coincidence interface of Al-terminated θ-CuAl2(001) with two sheets of graphene", "series": ["Guests in place of Cu at the coincidence interface of Al-terminated θ-CuAl2(001) with two sheets of graphene, in which the guest changes", "Sn in place of Cu at the interfaces of CuAl2 (θ phase), in which the other material or the faces that meet changes"], "method": "Plane-wave PAW r²SCAN+rVV10, at a cutoff of 450 eV, with no spin–orbit coupling, zero-point energy or entropy. The periodic cell has 170 sites and one guest for every 1.08 nm² of the interface, 8.5 Å from its images. Its size is fixed, and its second interface, whose atoms are held, is 13.3 Å away across the CuAl2. The learned potential PET-MAD proposed forms at the interface from 32 starts. r²SCAN+rVV10 relaxed 3 of those forms, mostly the likeliest to be lowest. The perfect crystal, in a cell of 96 sites, was searched likewise. Throughout, the perfect crystal included, the guest replaces one Cu atom. It may prefer another sort of site, which isn't compared here. A guest beside a vacancy wasn't tried, and a large one may lie lower there. Nor was it tried on the sites of the C or inside that, where it may lie lower. Relaxations ran to 0.015 eV/Å, looser than the program's default, on 5 k-points with a Gaussian smearing of 0.25 eV. Each energy is a single point on 27 k-points, at a smearing of 0.15 eV, with a search for lower electronic states, extrapolated to no smearing. In those the program solves a few k-points and interpolates to the rest, which isn't its default, and the search's trials take a coarser mesh. The other cells' meshes are about as dense. The other methods are such single points on r²SCAN+rVV10's lowest structures, scaled to their own volume of CuAl2: rev-vdW-DF2 (390 eV, lengths × 1.0121) and RPBE+D4 (390 eV, lengths × 0.9952). Neighbours are an element's atoms up to 1.25 times as far as its nearest. A Bader charge is left out where the program warned that the basins are ill-defined. A segregation energy is a form's energy less that of the guest's lowest form in the perfect crystal, so a negative one means that the interface binds it. Whether the guest would dissolve or precipitate isn't tested.", "known_errors": "In our tests on 6 cases at interfaces, twice the area moved the lowest segregation energy by 0.04 eV on average (8% of the mean size, and at most 0.11 eV), and the change in the work of separation by 0.07 eV on average (8% of the mean size, and at most 0.18 eV). Harder searches on other potentials found a form over 0.05 eV lower, in the bulk or at the interface, in none of 20 random cases, and on the faces in 4 of 20. None of those tests had a compound wire or SiO2. ", "lab_check": "Too few measurements could be compared to pass or fail our segregation energies at interfaces. Against the only one, a loosely measured enthalpy at Al's interface with Al₂O₃, r²SCAN bound the guest too weakly, by 57% of the measured size.", "clean_interface": {"method": "r²SCAN+rVV10", "surface_cells_of_wire_and_partner": [3, 20], "angle_between_their_shortest_lattice_vectors_deg": 15.0, "wire_strain_percent": 0, "partner_principal_strains_percent": [3.5, -0.4], "wire_thickness_A": 13.3, "partner_thickness_A": 6.5, "wire_atoms_in_a_full_layer": 18, "wire_atoms_added_at_the_interface": 0, "wires_outer_layers": [{"atoms": 12, "spacing_from_the_partners_first_layer_A": 3.49}, {"atoms": 6, "spacing_from_the_partners_first_layer_A": 4.45}], "pairs_across_the_interface": {"Al-C": {"shortest_A": 3.5}, "Cu-C": {"shortest_A": 4.48}}, "work_of_separation_J_m2": 0.35, "work_of_parting_one_layer_within_the_wire_J_m2": 2.4, "found_by": "learned potentials' searches over translations and the number of the wire's formula units, with the lowest forms relaxed in r²SCAN+rVV10. The orientation and termination were chosen, and the interface was kept sharp."}, "doubts": ["Some of these results are doubtful; see the notes after them."], "in_the_perfect_crystal": [{"form": "in place of Cu", "r²SCAN+rVV10": {"site_without_the_guest": {"neighbours": "2 Cu at a mean 2.39 Å and 8 Al at a mean 2.55 Å", "Voronoi_volume_A3": 12.0}, "guest_to_neighbours_A": {"Cu": [2.45, 2.45], "Al": [2.78, 2.78, 2.78, 2.78, 2.78, 2.78, 2.78, 2.78]}, "guest_Voronoi_volume_A3": 15.1, "largest_move_of_the_host_A": 0.24}}], "at_the_interface": [{"form": "in place of Cu, 1.7 Å from the plane", "such_places_per_nm2": 1.86, "r²SCAN+rVV10": {"site_without_the_guest": {"neighbours": "1 Cu at a mean 2.47 Å and 8 Al at a mean 2.54 Å", "Voronoi_volume_A3": 13.6}, "guest_off_that_site_A": 1.0, "guest_to_neighbours_A": {"Al": [2.69, 2.7, 2.7, 2.7, 3.14, 3.15, 3.2, 3.2], "Cu": [3.25], "C": [3.52, 3.58, 3.9, 3.91, 4.0, 4.01, 4.32, 4.34, 4.36, 4.39]}, "guest_Voronoi_volume_A3": 21.0, "largest_move_of_the_host_A": 0.47, "segregation_energy_eV": -1.16}}], "lowest_form": {"segregation_energy_eV": {"r²SCAN+rVV10": -1.16, "rev-vdW-DF2": -1.0, "RPBE+D4": -1.26}, "agreement": "The methods agree on the sign. In r²SCAN+rVV10, rev-vdW-DF2 and RPBE+D4 the interface binds the guest. They span 0.26 eV, or 21% of the largest."}, "cohesion": {"method": "The cell is parted between its two materials by 13 Å of vacuum, with a dipole correction, and relaxed. The change in the work of separation is the guest's energy on the faces less that in its lowest form at the interface (Rice and Wang's measure), so a positive one strengthens it and a negative one embrittles it. This is ideal brittle parting, with no plasticity, and it matters only as far as the guest gathers there. r²SCAN+rVV10 relaxed 2 of the potential's forms on the faces. The two materials stay joined at the cell's second interface.", "lab_check": "This sort missed its lab check, of the sign of a guest's effect on adhesion. With the guest in the lowest form that counted on either face, r²SCAN (in some cases r²SCAN+rVV10) had the right sign in 12 of 13 cases where it lowers a measured adhesion, and in 6 of 11 where it raises one (3 of 11 before we found values on oxides' faces unsound, and stopped counting them). With the guest kept on the wire's face those were 9 of 13 and 9 of 11. Most of the measurements are loose, and a bare face can be far more reactive than a real one.", "doubts": ["Some of these results are doubtful; see the notes after them."], "with_the_guest_on_the_face_of_the_wire": {"form": "1.6 Å beyond the outermost plane of the face of CuAl2, with one Cu site left empty 2.6 Å away", "r²SCAN+rVV10": {"site_without_the_guest": {"neighbours": "1 Cu at a mean 2.45 Å and 8 Al at a mean 2.53 Å", "Voronoi_volume_A3": 13.6}, "guest_off_that_site_A": 2.56, "guest_to_neighbours_A": {"Al": [2.77, 2.78, 2.8, 2.8]}, "largest_move_of_the_host_A": 0.23, "guest_Bader_charge_e": -0.91, "change_in_work_function_eV": 0.26, "segregation_energy_eV": -1.5}, "change_in_work_of_separation_eV_per_guest": {"r²SCAN+rVV10": -0.34, "rev-vdW-DF2": -0.28, "RPBE+D4": -0.27}, "at_this_coverage": {"r²SCAN+rVV10": {"J_m2": -0.05, "percent_of_the_clean_work": -14.5}}, "agreement": "The methods agree on the sign. In r²SCAN+rVV10, rev-vdW-DF2 and RPBE+D4 it lowers the work of this parting, which may not be the easiest. They span 0.07 eV, or 21% of the largest."}, "with_the_guest_on_the_face_of_the_other_material": "No form there counted, so there's no value, though that parting may be the easier one.", "notes_on_the_results": {"doubts": ["In RPBE+D4, on the faces, the program questioned a state or an energy (dispersion_reference_change)."]}}, "structure": {"about": "The lowest form at the interface, relaxed in r²SCAN+rVV10, in Å, from the guest outwards. The interface is normal to z.", "cell": [[5.99, 5.99, 0.0], [-11.981, 5.99, 0.0], [-0.42, -0.42, 19.72]], "atoms": "Sn 0.00 0.00 0.00; Al 0.87 2.55 0.02; Al -0.85 -2.56 0.01; Al -2.49 1.05 0.05; Al 2.49 -1.05 0.05; Al 2.05 0.97 -2.18; Al -2.05 -0.97 -2.18; Al -0.99 2.07 -2.22; Al 1.00 -2.08 -2.23; Cu 0.00 0.00 -3.25; C 0.41 0.39 3.48; C -0.59 -0.62 3.48; C 0.01 1.78 3.47; C 1.81 -0.02 3.47; C -1.98 -0.22 3.47; C -0.18 -2.01 3.47; Al 4.06 0.93 -0.07; Al -4.06 -0.93 -0.06; Al -1.14 4.14 -0.01; Al 1.16 -4.15 -0.01; C -1.38 2.18 3.46; C 2.21 -1.41 3.46; Cu 3.00 3.00 -0.99; C -2.39 1.18 3.46; C 1.21 -2.42 3.46; Cu -3.05 3.04 -1.10; Cu 3.06 -3.04 -1.10; C 1.01 2.78 3.46; C 2.81 0.98 3.46; Al 0.92 3.96 -2.39; Al -3.95 0.95 -2.40; Al 3.96 -0.94 -2.40; C -2.98 -1.22 3.46; C -1.19 -3.01 3.46; C 2.41 2.38 3.46; C -2.58 -2.61 3.46; Al 0.97 1.98 -4.59; Al -0.98 -1.99 -4.59; Al 1.99 -0.96 -4.62; Al -1.99 0.96 -4.62; C -1.79 3.58 3.45; C 3.61 -1.82 3.46; C -3.78 1.58 3.46; C 1.61 -3.81 3.45; Cu 2.99 2.99 -3.45; C 4.20 0.58 3.46; Al 5.12 -2.04 -0.12; Al -5.12 2.05 -0.12; Cu -2.99 3.01 -3.53; Cu 3.00 -3.01 -3.52; C -4.38 -0.81 3.46; C -0.78 4.58 3.46; Cu -0.01 -0.01 -5.80; C 4.61 -0.81 3.46; C -4.78 0.58 3.46; C 0.61 -4.81 3.45; Al -2.06 5.05 -2.42; Al 5.07 2.03 -2.40; Al 2.06 -5.05 -2.42; Cu -6.02 0.01 -1.15; Cu 6.03 -0.01 -1.16; C -3.18 3.98 3.46; C -4.18 2.98 3.46; C 4.01 -3.21 3.46; Al -3.92 -0.94 -4.71; Al 3.92 0.94 -4.71; Al 0.94 -3.92 -4.74; Al -0.93 3.93 -4.74; C 3.01 -4.21 3.46; C 5.21 1.58 3.46; C -5.38 -1.82 3.46; C -0.66 -0.66 6.82; C -1.07 0.74 6.77; C 0.74 -1.06 6.78; C -0.06 1.74 6.75; C 1.74 -0.06 6.75; Cu -6.00 0.01 -3.56; Cu 6.00 -0.01 -3.57; C 1.33 1.33 6.77; C 6.00 -1.22 3.46; C -6.18 0.99 3.46; C -1.67 -1.67 6.77; Al -5.02 2.05 -4.75; Cu 2.99 2.99 -5.85; Al 5.03 -2.04 -4.76; Cu 2.99 -2.97 -5.90; Cu -2.98 2.99 -5.91; C -2.46 1.13 6.76; C 1.13 -2.46 6.77; C -3.58 5.37 3.46; Al 2.01 0.94 -7.03; C -5.58 3.38 3.47; Al -2.04 -0.97 -7.03; Al 0.94 -2.04 -7.04; Al -0.94 2.02 -7.05; C -0.46 3.13 6.75; C 3.13 -0.46 6.75; C -1.26 -3.06 6.75; C -3.06 -1.26 6.75; C 0.13 -3.46 6.75; C 2.34 2.33 6.82; C -3.46 0.14 6.75; Al -6.92 2.06 -2.40; Al 6.92 -2.05 -2.41; C -6.58 2.38 3.47; C -2.86 2.53 6.81; C 7.00 -0.21 3.46; C 2.53 -2.86 6.83; C -1.85 3.54 6.76; C 3.54 -1.85 6.77; C 4.13 0.54 6.76; C -7.18 -0.02 3.46; Al 3.96 -5.02 -4.76; Al -3.95 5.02 -4.76; C 3.74 1.93 6.77; Al 8.04 -0.92 -0.14; Al -8.05 0.90 -0.15; Al 0.95 3.93 -7.07; Al -3.91 0.94 -7.09; Al 3.93 -0.92 -7.09; C -4.06 -2.25 6.78; Cu -0.02 -0.02 -8.25; C 0.54 -4.85 6.76; C -4.85 0.54 6.77; Cu -5.97 0.00 -5.92; Cu 5.98 0.02 -5.92; C -4.26 2.94 6.79; C 2.94 -4.26 6.81; C 4.92 -2.26 6.76; C -2.27 4.93 6.76; C 5.53 0.14 6.81; C -5.26 1.93 6.76; C 1.93 -5.26 6.76; C -5.45 -1.86 6.77; Al 5.03 2.06 -7.08; Al 2.06 -5.03 -7.09; Al -2.04 5.05 -7.08; C -5.85 -0.46 6.83; Cu -0.50 -0.50 9.07; C 5.93 -1.26 6.79; C -8.57 0.39 3.46; Cu 2.97 2.97 -8.26; C 4.33 -4.65 6.77; Cu 3.01 -2.98 -8.29; Cu -2.97 3.01 -8.29; C 5.33 -3.66 6.75; Al 0.91 2.00 -9.40; Al 2.02 -0.95 -9.41; Al -2.07 0.95 -9.40; Al -1.00 -2.09 -9.40; Cu 2.49 2.50 9.07; C -7.25 -0.06 6.81; Cu -3.36 2.61 9.06; Cu 2.61 -3.37 9.06; C 7.33 -1.66 6.76; Al -6.92 2.06 -7.09; Al 6.95 -2.03 -7.11; Cu -5.97 0.01 -8.30; Al 0.97 -3.92 -9.40; Al 3.94 0.93 -9.40; Cu 6.00 0.02 -8.30; Al -3.95 -0.98 -9.41; Al -0.92 3.97 -9.40; Cu 5.61 -0.37 9.06; C 8.33 -0.66 6.75; Al -5.01 2.07 -9.41; Al 5.06 -2.02 -9.41; Cu -6.36 -0.38 9.06; Al 3.98 -5.01 -9.41; Al 8.07 -0.92 -9.41"}, "notes_on_the_results": {"doubts": ["In RPBE+D4, at the interface, the program questioned a state or an energy (dispersion_reference_change)."]}, "run_times": ["r²SCAN+rVV10 stresses of the perfect crystal, for its lattice, in the DFT code (6 atoms): 122 s on 16 vCPUs (AMD EPYC).", "relaxations with the learned potential PET-MAD, which propose the guest's sites, 3 runs (96 to 170 atoms): 78 to 564 s each on 16 vCPUs (Intel Xeon).", "r²SCAN+rVV10 relaxation, 13 runs (96 to 170 atoms): 96 to 2,386 s each on 8 vCPUs (AMD EPYC, Intel Xeon, Intel Xeon 6975P-C).", "r²SCAN+rVV10 single point, with a search for lower electronic states, in the DFT code, 2 runs (96 atoms): 404 to 441 s each on 8 vCPUs (Intel Xeon).", "rev-vdW-DF2 stresses of the perfect crystal, for its lattice, in the DFT code (6 atoms): 88 s on 16 vCPUs (AMD EPYC).", "rev-vdW-DF2 single point, with a search for lower electronic states, in the DFT code, 2 runs (96 atoms): 165 to 312 s each on 8 vCPUs (AMD EPYC, Intel Xeon).", "RPBE+D4 stresses of the perfect crystal, for its lattice, in the DFT code (6 atoms): 64 s on 16 vCPUs (AMD EPYC).", "RPBE+D4 single point, with a search for lower electronic states, in the DFT code, 2 runs (96 atoms): 210 to 332 s each on 8 vCPUs (AMD EPYC, Intel Xeon).", "r²SCAN+rVV10 single point, with a search for lower electronic states, in the DFT code, 2 runs (170 atoms): 30 to 40 s each on one H200.", "r²SCAN+rVV10 single point, with a search for lower electronic states, in the DFT code, 3 runs (170 atoms): 36 to 49 s each on one H100.", "rev-vdW-DF2 single point, with a search for lower electronic states, in the DFT code, 2 runs (170 atoms): 21 to 25 s each on one H100.", "rev-vdW-DF2 single point, with a search for lower electronic states, in the DFT code, 2 runs (170 atoms): 19 to 22 s each on one H200.", "RPBE+D4 single point, with a search for lower electronic states, in the DFT code, 2 runs (170 atoms): 20 to 27 s each on one H100.", "RPBE+D4 single point, with a search for lower electronic states, in the DFT code, 2 runs (170 atoms): 18 to 20 s each on one H200."]}